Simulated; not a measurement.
{"material": "Hf0.5Zr0.5O2: its faces' surface energies, its particles' shapes, and the sizes at which its phases cross", "method": "Worked out from our plane-wave PAW calculations of free films in VASP 6.6.1, whose r²SCAN+rVV10 structures were searched with the learned potential PET-MAD. The other functionals are single points on those. One-shot HSE06 is HSE06's energy and levels on r²SCAN+rVV10's orbitals, without self-consistency. A face's surface energy is the mean of its film's two sides, from the thickest film over 1.15 nm that kept its phase, and the lowest of its endings and cells, of which a larger bare one has to gain 0.025 J/m². A polar face counts only with ions that cancel most of its bound charge. A film's energy is its crystal's plus twice its lowest face's, and a particle's is its crystal's plus that of its Wulff shape over the listed faces alone. Phases are compared at equal numbers of cations, and a size is the thickness, or the diameter of a sphere, at the monoclinic (P2₁/c) phase's density. This leaves out edges, surface stress, vibrations, strain, substrates and grain boundaries, and is only rough under about 2 nm. Water's chemical potential is counted from a free molecule's energy at 0 K, and is more negative when it's hotter or drier. 384 of the 384 planned films had ended, and a face isn't listed if all its films left their phase or lost their gap, or if it's polar and none has such ions. A film that is held by symmetry leaves its phase when let go. A method that lacks any face gives no crossing. A film that may lie between the polar and antipolar phases isn't used.", "known_errors": ["r²SCAN+rVV10's bare surface energies, as means over Wulff shapes, against 17 measured on oxides, nearly all by calorimetry on powders: 28% off on average (our mark is 25%), and 7 are too large in size; the changes between them are 79% off (mark 50%), and 37 of 49 go the right way. This missed our marks. The measurements disagree too: monoclinic ZrO2 has 3.45 J/m² by its heat of solution (Radha et al., 2009), and 1.93 by that of adsorbing water (Drazin and Castro, 2015).", "r²SCAN+rVV10's shifts of the outer atoms, against 18 from diffraction on TiO2, Al2O3, MgO and ZnO: 64% off on average (our mark is 40%), and 12 are too large in size; 16 of 18 have the right sign. This missed our marks.", "r²SCAN+rVV10's adsorption energies of water, with no vibrations, against 10 heats measured on oxides' powders: 39% off on average (our mark is 25%), and 10 are too large in size; the changes between them are 59% off (mark 50%), and 26 of 33 go the right way. This missed our marks.", "r²SCAN+rVV10's adsorption energies of water and ammonia, with no vibrations, against 6 from thermal desorption off single faces of TiO2 and MgO: 24% off on average (our mark is 25%), and 5 are too large in size; the changes between them are 40% off (mark 50%), and 6 of 6 go the right way. This met our marks.", "r²SCAN+rVV10's surface energies with water, against 7 measured on powders: 62% off on average (our mark is 25%), and 0 are too large in size; the changes between them are 92% off (mark 50%), and 13 of 17 go the right way. This missed our marks.", "r²SCAN+rVV10's crossing sizes for bare spheres, from each phase's mean surface energy and with no allowance for its own shape or density, against the 3 under which HfO2 and ZrO2 are found tetragonal and TiO2 as anatase: HfO2 0.5 nm against 3.7 nm; ZrO2 has the same phase lower at every size, against 24 nm; TiO2 has the same phase lower at every size, against 13 nm (our mark is twofold). This missed our marks.", "A search with twice the effort, from another seed, found a lower form, by over 0.02 J/m², in 0 of 40 bare films that keep their phase. The largest gain was 0.00 J/m², or 0% of their mean surface energy.", "The records give the forms so found, but a film with no such start may have missed as much.", "In PBEsol, Quantum ESPRESSO's energies for each area differ from VASP's by 1.1% on average, in 82 of our bare films.", "On average over the 306 of our bare Hf0.5Zr0.5O2 films that had both, one-shot HSE06 differs from self-consistent HSE06 by 0.2% in the energy for each area, +0.05 eV (+0.6%) in the ionisation energy and +0.13 eV (+2.4%) in the gap.", "A search with twice the effort, from another seed, found a lower form, by over 0.02 J/m², in 3 of 34 films with an ending or moved ions that keep their phase. The largest gain was 0.09 J/m², or 8% of their mean surface energy.", "The records give the forms so found, but a film with no such start may have missed as much."], "crystals": {"monoclinic (P2₁/c)": {"energy_over_monoclinic (P2₁/c)_meV_per_cation": {"r²SCAN+rVV10": 0.0, "r²SCAN": 0.0, "PBEsol": 0.0, "LDA": 0.0, "one-shot HSE06": 0.0}, "r²SCAN+rVV10_volume_per_cation_A3": 34.59}, "polar orthorhombic (Pca2₁)": {"energy_over_monoclinic (P2₁/c)_meV_per_cation": {"r²SCAN+rVV10": 38.7, "r²SCAN": 54.6, "PBEsol": 55.2, "LDA": 43.3, "one-shot HSE06": 66.1}, "r²SCAN+rVV10_volume_per_cation_A3": 33.46}, "tetragonal (P4₂/nmc)": {"energy_over_monoclinic (P2₁/c)_meV_per_cation": {"r²SCAN+rVV10": 94.9, "r²SCAN": 114.1, "PBEsol": 106.6, "LDA": 84.7, "one-shot HSE06": 125.9}, "r²SCAN+rVV10_volume_per_cation_A3": 33.19}, "antipolar orthorhombic (Pbca)": {"energy_over_monoclinic (P2₁/c)_meV_per_cation": {"r²SCAN+rVV10": 21.6, "r²SCAN": 40.9, "PBEsol": 40.9, "LDA": 26.8, "one-shot HSE06": 54.8}, "r²SCAN+rVV10_volume_per_cation_A3": 33.23}, "non-polar orthorhombic (Pbcn)": {"energy_over_monoclinic (P2₁/c)_meV_per_cation": {"r²SCAN+rVV10": 131.8, "r²SCAN": 107.5, "PBEsol": 146.6, "LDA": 194.3, "one-shot HSE06": 82.6}, "r²SCAN+rVV10_volume_per_cation_A3": 36.7}}, "bare": {"r²SCAN+rVV10_faces": {"monoclinic (P2₁/c)": {"(-111)": {"J_per_m2": 1.43, "layers": 10, "percent_of_the_particle's_area": 44}, "(111)": {"J_per_m2": 1.64, "layers": 10, "percent_of_the_particle's_area": 33}, "(001)": {"J_per_m2": 1.85, "layers": 6, "percent_of_the_particle's_area": 7, "cell": "1×2"}, "(100)": {"J_per_m2": 2.06, "layers": 12, "percent_of_the_particle's_area": 3}, "(010)": {"J_per_m2": 1.71, "layers": 12, "percent_of_the_particle's_area": 8}, "(-101)": {"J_per_m2": 1.71, "layers": 8, "percent_of_the_particle's_area": 2, "cell": "2×1", "grooved_or_stepped": true}, "(011)": {"J_per_m2": 1.89, "layers": 16, "percent_of_the_particle's_area": 1}, "(110)": {"J_per_m2": 1.81, "layers": 16, "percent_of_the_particle's_area": 3}, "(101)": {"J_per_m2": 2.01, "layers": 12, "percent_of_the_particle's_area": 0}}, "polar orthorhombic (Pca2₁)": {"(111)": {"J_per_m2": 1.6, "layers": 5, "percent_of_the_particle's_area": 82, "cell": "1×2", "with": "O²⁻ added on the polarisation's positive face and O²⁻ taken off on its negative one"}, "(100)": {"J_per_m2": 1.88, "layers": 12, "percent_of_the_particle's_area": 7}, "(010)": {"J_per_m2": 2.04, "layers": 6, "percent_of_the_particle's_area": 4, "cell": "2×1"}, "(001)": {"J_per_m2": 2.22, "layers": 12, "percent_of_the_particle's_area": 2, "cell": "1×2", "with": "O²⁻ added on the polarisation's positive face and O²⁻ taken off on its negative one"}, "(110)": {"J_per_m2": 1.9, "layers": 8, "percent_of_the_particle's_area": 3, "cell": "2×1", "grooved_or_stepped": true}, "(011)": {"J_per_m2": 1.89, "layers": 12, "percent_of_the_particle's_area": 2, "cell": "1×2", "with": "O²⁻ added on the polarisation's positive face and O²⁻ taken off on its negative one"}, "(101)": {"J_per_m2": 2.06, "layers": 12, "percent_of_the_particle's_area": 0, "cell": "1×2", "with": "O²⁻ added on the polarisation's positive face and O²⁻ taken off on its negative one"}}, "tetragonal (P4₂/nmc)": {"(101)": {"J_per_m2": 1.51, "layers": 10, "percent_of_the_particle's_area": 67}, "(001)": {"J_per_m2": 1.7, "layers": 12, "percent_of_the_particle's_area": 8}, "(110)": {"J_per_m2": 2.01, "layers": 12, "percent_of_the_particle's_area": 5}, "(100)": {"J_per_m2": 1.68, "layers": 16, "percent_of_the_particle's_area": 10}, "(112)": {"J_per_m2": 1.76, "layers": 8, "percent_of_the_particle's_area": 9, "cell": "2×1", "grooved_or_stepped": true}}, "antipolar orthorhombic (Pbca)": {"(211)": {"J_per_m2": 1.56, "layers": 5, "percent_of_the_particle's_area": 88}, "(100)": {"J_per_m2": 2.1, "layers": 6, "percent_of_the_particle's_area": 3, "cell": "2×1"}, "(001)": {"J_per_m2": 2.08, "layers": 8, "percent_of_the_particle's_area": 3, "grooved_or_stepped": true}, "(010)": {"J_per_m2": 2.09, "layers": 8, "percent_of_the_particle's_area": 4}, "(011)": {"J_per_m2": 1.9, "layers": 12, "percent_of_the_particle's_area": 1, "grooved_or_stepped": true}, "(201)": {"J_per_m2": 1.87, "layers": 12, "percent_of_the_particle's_area": 1}, "(210)": {"J_per_m2": 1.97, "layers": 12, "percent_of_the_particle's_area": 0}}, "non-polar orthorhombic (Pbcn)": {"(110)": {"J_per_m2": 1.75, "layers": 6, "percent_of_the_particle's_area": 12}, "(111)": {"J_per_m2": 1.61, "layers": 8, "percent_of_the_particle's_area": 58}, "(010)": {"J_per_m2": 1.63, "layers": 8, "percent_of_the_particle's_area": 13}, "(100)": {"J_per_m2": 2.26, "layers": 8, "percent_of_the_particle's_area": 0}, "(001)": {"J_per_m2": 1.94, "layers": 8, "percent_of_the_particle's_area": 6}, "(011)": {"J_per_m2": 1.94, "layers": 12, "percent_of_the_particle's_area": 3}, "(101)": {"J_per_m2": 1.79, "layers": 12, "percent_of_the_particle's_area": 8}}}, "against_the_monoclinic (P2₁/c)_phase": {"polar orthorhombic (Pca2₁)": {"films": {"r²SCAN+rVV10": "lower at no size", "r²SCAN": "lower at no size", "PBEsol": "lower at no size", "LDA": "lower at no size", "one-shot HSE06": "lower at no size"}, "particles": {"r²SCAN+rVV10": "lower at no size", "r²SCAN": "lower at no size", "PBEsol": "lower at no size", "LDA": "lower at no size", "one-shot HSE06": "lower at no size"}}, "tetragonal (P4₂/nmc)": {"films": {"r²SCAN+rVV10": "lower at no size", "r²SCAN": "lower at no size", "PBEsol": "lower at no size", "LDA": "lower at no size", "one-shot HSE06": "lower at no size"}, "particles": {"r²SCAN+rVV10": "lower under 0.92 nm", "r²SCAN": "lower under 1.1 nm", "PBEsol": "lower under 0.95 nm", "LDA": "lower under 0.65 nm", "one-shot HSE06": "lower under 1.1 nm"}}, "antipolar orthorhombic (Pbca)": {"films": {"r²SCAN+rVV10": "lower at no size", "r²SCAN": "lower at no size", "PBEsol": "lower at no size", "LDA": "lower at no size", "one-shot HSE06": "lower at no size"}, "particles": {"r²SCAN+rVV10": "lower at no size", "r²SCAN": "lower at no size", "PBEsol": "lower at no size", "LDA": "lower at no size", "one-shot HSE06": "lower at no size"}}, "non-polar orthorhombic (Pbcn)": {"films": {"r²SCAN+rVV10": "lower at no size", "r²SCAN": "lower at no size", "PBEsol": "lower at no size", "LDA": "lower at no size", "one-shot HSE06": "lower at no size"}, "particles": {"r²SCAN+rVV10": "lower at no size", "r²SCAN": "lower at no size", "PBEsol": "lower at no size", "LDA": "lower at no size", "one-shot HSE06": "lower at no size"}}}}, "with water at a chemical potential of −1.5 eV": {"r²SCAN+rVV10_faces": {"monoclinic (P2₁/c)": {"(-111)": {"J_per_m2": 1.37, "layers": 5, "H2O_per_nm2": 2.3, "percent_of_the_particle's_area": 31}, "(111)": {"J_per_m2": 1.47, "layers": 5, "H2O_per_nm2": 4.1, "percent_of_the_particle's_area": 20}, "(001)": {"J_per_m2": 1.49, "layers": 6, "H2O_per_nm2": 3.8, "percent_of_the_particle's_area": 10}, "(100)": {"J_per_m2": 1.62, "layers": 6, "H2O_per_nm2": 7.3, "percent_of_the_particle's_area": 7}, "(010)": {"J_per_m2": 1.65, "layers": 6, "H2O_per_nm2": 7.5, "percent_of_the_particle's_area": 6}, "(-101)": {"J_per_m2": 1.58, "layers": 8, "H2O_per_nm2": 2.9, "percent_of_the_particle's_area": 3}, "(011)": {"J_per_m2": 1.53, "layers": 8, "H2O_per_nm2": 2.7, "percent_of_the_particle's_area": 10}, "(110)": {"J_per_m2": 1.56, "layers": 8, "H2O_per_nm2": 5.2, "percent_of_the_particle's_area": 10}, "(101)": {"J_per_m2": 1.61, "layers": 8, "H2O_per_nm2": 4.9, "percent_of_the_particle's_area": 3}}, "polar orthorhombic (Pca2₁)": {"(111)": {"J_per_m2": 1.49, "layers": 6, "H2O_per_nm2": 1.1, "percent_of_the_particle's_area": 47, "cell": "1×2", "with": "OH⁻ added on the polarisation's positive face and H⁺ added on its negative one"}, "(100)": {"J_per_m2": 1.5, "layers": 6, "H2O_per_nm2": 3.9, "percent_of_the_particle's_area": 11}, "(010)": {"J_per_m2": 1.68, "layers": 8, "H2O_per_nm2": 7.5, "percent_of_the_particle's_area": 6}, "(001)": {"J_per_m2": 1.63, "layers": 12, "H2O_per_nm2": 7.6, "percent_of_the_particle's_area": 9, "with": "H⁺ taken off on the polarisation's positive face and H⁺ added on its negative one"}, "(110)": {"J_per_m2": 1.52, "layers": 8, "H2O_per_nm2": 5.4, "percent_of_the_particle's_area": 15}, "(011)": {"J_per_m2": 1.67, "layers": 8, "H2O_per_nm2": 2.7, "percent_of_the_particle's_area": 6, "with": "H⁺ taken off on the polarisation's positive face and H⁺ added on its negative one"}, "(101)": {"J_per_m2": 1.66, "layers": 8, "H2O_per_nm2": 5.4, "percent_of_the_particle's_area": 6, "with": "H⁺ taken off on the polarisation's positive face and H⁺ added on its negative one"}}, "tetragonal (P4₂/nmc)": {"(101)": {"J_per_m2": 1.4, "layers": 5, "H2O_per_nm2": 2.2, "percent_of_the_particle's_area": 56}, "(001)": {"J_per_m2": 1.7, "layers": 12, "H2O_per_nm2": 0.0, "percent_of_the_particle's_area": 5}, "(110)": {"J_per_m2": 1.59, "layers": 8, "H2O_per_nm2": 7.6, "percent_of_the_particle's_area": 14}, "(100)": {"J_per_m2": 1.55, "layers": 8, "H2O_per_nm2": 2.7, "percent_of_the_particle's_area": 7}, "(112)": {"J_per_m2": 1.55, "layers": 8, "H2O_per_nm2": 2.7, "percent_of_the_particle's_area": 17}}, "antipolar orthorhombic (Pbca)": {"(211)": {"J_per_m2": 1.54, "layers": 5, "H2O_per_nm2": 4.4, "percent_of_the_particle's_area": 43}, "(100)": {"J_per_m2": 1.72, "layers": 6, "H2O_per_nm2": 7.5, "percent_of_the_particle's_area": 7}, "(001)": {"J_per_m2": 1.55, "layers": 6, "H2O_per_nm2": 3.8, "percent_of_the_particle's_area": 11}, "(010)": {"J_per_m2": 1.52, "layers": 6, "H2O_per_nm2": 3.9, "percent_of_the_particle's_area": 13}, "(011)": {"J_per_m2": 1.68, "layers": 8, "H2O_per_nm2": 4.1, "percent_of_the_particle's_area": 7}, "(201)": {"J_per_m2": 1.64, "layers": 8, "H2O_per_nm2": 4.0, "percent_of_the_particle's_area": 9}, "(210)": {"J_per_m2": 1.64, "layers": 8, "H2O_per_nm2": 4.1, "percent_of_the_particle's_area": 10}}, "non-polar orthorhombic (Pbcn)": {"(110)": {"J_per_m2": 1.31, "layers": 4, "H2O_per_nm2": 5.1, "percent_of_the_particle's_area": 24}, "(111)": {"J_per_m2": 1.35, "layers": 5, "H2O_per_nm2": 4.1, "percent_of_the_particle's_area": 56}, "(010)": {"J_per_m2": 1.53, "layers": 6, "H2O_per_nm2": 3.9, "percent_of_the_particle's_area": 7}, "(100)": {"J_per_m2": 1.6, "layers": 6, "H2O_per_nm2": 6.7, "percent_of_the_particle's_area": 2}, "(001)": {"J_per_m2": 1.49, "layers": 6, "H2O_per_nm2": 7.1, "percent_of_the_particle's_area": 9}, "(011)": {"J_per_m2": 1.7, "layers": 8, "H2O_per_nm2": 5.2, "percent_of_the_particle's_area": 0}, "(101)": {"J_per_m2": 1.56, "layers": 8, "H2O_per_nm2": 4.9, "percent_of_the_particle's_area": 2}}}, "against_the_monoclinic (P2₁/c)_phase": {"polar orthorhombic (Pca2₁)": {"films": {"r²SCAN+rVV10": "lower at no size", "r²SCAN": "lower at no size", "PBEsol": "lower at no size", "LDA": "lower at no size over 0.5 nm", "one-shot HSE06": "lower at no size"}, "particles": {"r²SCAN+rVV10": "lower at no size", "r²SCAN": "lower at no size", "PBEsol": "lower at no size", "LDA": "lower at no size over 0.5 nm", "one-shot HSE06": "lower at no size"}}, "tetragonal (P4₂/nmc)": {"films": {"r²SCAN+rVV10": "lower at no size", "r²SCAN": "lower at no size", "PBEsol": "lower at no size", "LDA": "lower at no size over 0.5 nm", "one-shot HSE06": "lower at no size"}, "particles": {"r²SCAN+rVV10": "lower under 0.61 nm", "r²SCAN": "lower under 0.85 nm", "PBEsol": "lower under 0.72 nm", "LDA": "lower at no size over 0.5 nm", "one-shot HSE06": "lower under 0.74 nm"}}, "antipolar orthorhombic (Pbca)": {"films": {"r²SCAN+rVV10": "lower at no size", "r²SCAN": "lower at no size", "PBEsol": "lower at no size", "LDA": "lower at no size", "one-shot HSE06": "lower at no size"}, "particles": {"r²SCAN+rVV10": "lower at no size", "r²SCAN": "lower at no size", "PBEsol": "lower at no size", "LDA": "lower at no size", "one-shot HSE06": "lower at no size over 0.5 nm"}}, "non-polar orthorhombic (Pbcn)": {"films": {"r²SCAN+rVV10": "lower at no size over 0.5 nm", "r²SCAN": "lower at no size", "PBEsol": "lower at no size", "LDA": "lower at no size over 0.5 nm", "one-shot HSE06": "lower at no size"}, "particles": {"r²SCAN+rVV10": "lower at no size over 0.5 nm", "r²SCAN": "lower at no size", "PBEsol": "lower at no size", "LDA": "lower under 0.64 nm", "one-shot HSE06": "lower at no size"}}}}, "with water at a chemical potential of −1.0 eV": {"r²SCAN+rVV10_faces": {"monoclinic (P2₁/c)": {"(-111)": {"J_per_m2": 1.02, "layers": 5, "H2O_per_nm2": 6.8, "percent_of_the_particle's_area": 19}, "(111)": {"J_per_m2": 1.1, "layers": 5, "H2O_per_nm2": 6.1, "percent_of_the_particle's_area": 12}, "(001)": {"J_per_m2": 1.16, "layers": 8, "H2O_per_nm2": 7.5, "percent_of_the_particle's_area": 8}, "(100)": {"J_per_m2": 1.03, "layers": 6, "H2O_per_nm2": 7.3, "percent_of_the_particle's_area": 10}, "(010)": {"J_per_m2": 1.04, "layers": 6, "H2O_per_nm2": 7.5, "percent_of_the_particle's_area": 8}, "(-101)": {"J_per_m2": 1.09, "layers": 8, "H2O_per_nm2": 8.6, "percent_of_the_particle's_area": 6}, "(011)": {"J_per_m2": 1.09, "layers": 8, "H2O_per_nm2": 8.0, "percent_of_the_particle's_area": 14}, "(110)": {"J_per_m2": 0.98, "layers": 8, "H2O_per_nm2": 7.9, "percent_of_the_particle's_area": 21}, "(101)": {"J_per_m2": 1.22, "layers": 8, "H2O_per_nm2": 4.9, "percent_of_the_particle's_area": 2}}, "polar orthorhombic (Pca2₁)": {"(111)": {"J_per_m2": 1.11, "layers": 10, "H2O_per_nm2": 8.8, "percent_of_the_particle's_area": 28, "with": "H⁺ taken off on the polarisation's positive face and H⁺ added on its negative one"}, "(100)": {"J_per_m2": 1.19, "layers": 6, "H2O_per_nm2": 3.9, "percent_of_the_particle's_area": 6}, "(010)": {"J_per_m2": 1.07, "layers": 8, "H2O_per_nm2": 7.5, "percent_of_the_particle's_area": 8}, "(001)": {"J_per_m2": 1.02, "layers": 12, "H2O_per_nm2": 7.6, "percent_of_the_particle's_area": 16, "with": "H⁺ taken off on the polarisation's positive face and H⁺ added on its negative one"}, "(110)": {"J_per_m2": 0.99, "layers": 8, "H2O_per_nm2": 8.1, "percent_of_the_particle's_area": 29}, "(011)": {"J_per_m2": 1.17, "layers": 12, "H2O_per_nm2": 8.0, "percent_of_the_particle's_area": 7, "with": "H⁺ taken off on the polarisation's positive face and H⁺ added on its negative one"}, "(101)": {"J_per_m2": 1.22, "layers": 12, "H2O_per_nm2": 8.2, "percent_of_the_particle's_area": 6, "with": "H⁺ taken off on the polarisation's positive face and H⁺ added on its negative one"}}, "tetragonal (P4₂/nmc)": {"(101)": {"J_per_m2": 1.1, "layers": 5, "H2O_per_nm2": 6.7, "percent_of_the_particle's_area": 23}, "(001)": {"J_per_m2": 1.25, "layers": 8, "H2O_per_nm2": 7.8, "percent_of_the_particle's_area": 4}, "(110)": {"J_per_m2": 0.98, "layers": 8, "H2O_per_nm2": 7.6, "percent_of_the_particle's_area": 29}, "(100)": {"J_per_m2": 1.13, "layers": 8, "H2O_per_nm2": 5.4, "percent_of_the_particle's_area": 7}, "(112)": {"J_per_m2": 1.07, "layers": 8, "H2O_per_nm2": 8.2, "percent_of_the_particle's_area": 37}}, "antipolar orthorhombic (Pbca)": {"(211)": {"J_per_m2": 1.16, "layers": 5, "H2O_per_nm2": 8.9, "percent_of_the_particle's_area": 26}, "(100)": {"J_per_m2": 1.12, "layers": 6, "H2O_per_nm2": 7.5, "percent_of_the_particle's_area": 8}, "(001)": {"J_per_m2": 1.15, "layers": 6, "H2O_per_nm2": 9.5, "percent_of_the_particle's_area": 12}, "(010)": {"J_per_m2": 1.2, "layers": 6, "H2O_per_nm2": 3.9, "percent_of_the_particle's_area": 6}, "(011)": {"J_per_m2": 1.21, "layers": 8, "H2O_per_nm2": 8.2, "percent_of_the_particle's_area": 11, "grooved_or_stepped": true}, "(201)": {"J_per_m2": 1.23, "layers": 8, "H2O_per_nm2": 8.0, "percent_of_the_particle's_area": 8}, "(210)": {"J_per_m2": 1.02, "layers": 8, "H2O_per_nm2": 8.2, "percent_of_the_particle's_area": 29}}, "non-polar orthorhombic (Pbcn)": {"(110)": {"J_per_m2": 0.9, "layers": 4, "H2O_per_nm2": 5.1, "percent_of_the_particle's_area": 35}, "(111)": {"J_per_m2": 1.01, "layers": 5, "H2O_per_nm2": 4.1, "percent_of_the_particle's_area": 27}, "(010)": {"J_per_m2": 1.17, "layers": 6, "H2O_per_nm2": 7.8, "percent_of_the_particle's_area": 4}, "(100)": {"J_per_m2": 1.06, "layers": 6, "H2O_per_nm2": 6.7, "percent_of_the_particle's_area": 4}, "(001)": {"J_per_m2": 0.93, "layers": 6, "H2O_per_nm2": 7.1, "percent_of_the_particle's_area": 16}, "(011)": {"J_per_m2": 1.1, "layers": 8, "H2O_per_nm2": 7.9, "percent_of_the_particle's_area": 9}, "(101)": {"J_per_m2": 1.12, "layers": 8, "H2O_per_nm2": 7.3, "percent_of_the_particle's_area": 4}}}, "against_the_monoclinic (P2₁/c)_phase": {"polar orthorhombic (Pca2₁)": {"films": {"r²SCAN+rVV10": "lower at no size", "r²SCAN": "lower at no size over 0.5 nm", "PBEsol": "lower at no size over 0.5 nm", "LDA": "lower at no size", "one-shot HSE06": "lower at no size over 0.5 nm"}, "particles": {"r²SCAN+rVV10": "lower at no size", "r²SCAN": "lower at no size", "PBEsol": "lower at no size", "LDA": "lower at no size", "one-shot HSE06": "lower at no size"}}, "tetragonal (P4₂/nmc)": {"films": {"r²SCAN+rVV10": "lower at no size over 0.5 nm", "r²SCAN": "lower at no size", "PBEsol": "lower at no size", "LDA": "lower at no size", "one-shot HSE06": "lower at no size"}, "particles": {"r²SCAN+rVV10": "lower at no size over 0.5 nm", "r²SCAN": "lower at no size over 0.5 nm", "PBEsol": "lower at no size over 0.5 nm", "LDA": "lower at no size", "one-shot HSE06": "lower at no size over 0.5 nm"}}, "antipolar orthorhombic (Pbca)": {"films": {"r²SCAN+rVV10": "lower at no size", "r²SCAN": "lower at no size", "PBEsol": "lower at no size", "LDA": "lower at no size", "one-shot HSE06": "lower at no size"}, "particles": {"r²SCAN+rVV10": "lower at no size", "r²SCAN": "lower at no size", "PBEsol": "lower at no size", "LDA": "lower at no size", "one-shot HSE06": "lower at no size"}}, "non-polar orthorhombic (Pbcn)": {"films": {"r²SCAN+rVV10": "lower at no size over 0.5 nm", "r²SCAN": "lower under 0.54 nm", "PBEsol": "lower at no size over 0.5 nm", "LDA": "lower at no size over 0.5 nm", "one-shot HSE06": "lower under 0.7 nm"}, "particles": {"r²SCAN+rVV10": "lower at no size over 0.5 nm", "r²SCAN": "lower at no size over 0.5 nm", "PBEsol": "lower under 0.65 nm", "LDA": "lower at no size", "one-shot HSE06": "lower under 0.65 nm"}}}}}